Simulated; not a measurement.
{"formula": "Y3Al5O12", "space_group": "Ia-3d", "property": "a dopant's or impurity's charge states, levels and formation energy", "of": {"defect": "B on O's site"}, "series": ["Guests on O's site in Y3Al5O12 (Ia-3d)", "B on O's site in different crystals"], "results": {"r²SCAN": {"method": {"name": "r²SCAN supercell at one k-point, searched from several starting structures in PBEsol, corrected for its size, and set against HSE06's band edges, with the energies of the states that are stable or nearly so from a larger supercell of 160 atoms", "program": "VASP 6.6.1 for the supercells and the alignment of the band edges, and our DFT code for the host's permittivities, gap in HSE06 and competing phases, with our own scripts for the search, the relaxations and the size correction", "known_error": "As it's run here, against 16 measured levels of s and p elements on a site (12 in Si or Ge), this method was 0.09 eV off on average, or 7% of the gap (34% at worst), where guessing mid-gap is 31% off. That passed our mark. It gave no value for 2 more. The tests of the method as it's run here weren't blind: the calculation, and our rules for which values count, were refined after results on those cases had been seen, though nothing was fitted to them. Formation energies were checked only for 8 interstitial 3d metals in Si, and were 0.43 eV (16%) from measured ones on average, and mostly too low.", "formation_energies": "They are VASP's, all lowered by 0.22 eV, which is our DFT code's difference from it on single points at a charge of +3, each with its own elements. That is because VASP's PAW files here are lighter. At a charge of +5 the shifted energy still lies about 0.10 eV above our DFT code's."}, "values": {"host_band_gap_in_HSE06_eV": 6.25, "stable_charges": null, "transition_levels": [{"charges": "+5/+3", "above_valence_band_eV": 2.78, "below_conduction_band_eV": 3.47}, {"charges": "+3/+2", "above_valence_band_eV": 3.84, "below_conduction_band_eV": 2.41}, {"charges": "+2/+1", "above_valence_band_eV": null, "below_conduction_band_eV": null}, {"charges": "+1/0", "above_valence_band_eV": null, "below_conduction_band_eV": null}, {"charges": "0/-1", "above_valence_band_eV": 4.61, "below_conduction_band_eV": 1.65}, {"charges": "-1/-2", "above_valence_band_eV": 5.57, "below_conduction_band_eV": 0.68}], "formation_energy_with_fermi_level_at_valence_band_top_eV": {"+5": -12.74, "+4": -9.06, "+3": -7.17, "+2": -3.33, "+1": null, "0": 5.44, "-1": 10.05, "-2": 15.62, "-3": 22.03}, "formation_energy_with_fermi_level_in_mid_gap_eV": 2.21, "growth_for_these_energies": {"favours_the_defect": "most", "chemical_potentials_from_elements_at_0_K_eV": {"B": -0.37, "O": -5.5}, "in_equilibrium_with": ["solid YAl₃ from the Materials Project", "solid YB₄ from the Materials Project", "solid Al₂O₃ from the Materials Project"]}, "unpaired_electrons": {"+5": 0, "+3": 0, "+2": 1, "+1": 0, "0": 1, "-1": 2, "-2": 1}, "capture_of_a_carrier": {"charge_before": 2, "captures": "hole", "zero_phonon_line_eV": 3.84, "relaxation_energy_eV": 1.63, "mean_phonon_energy_meV": null, "huang_rhys_factor": null, "classical_barrier_to_nonradiative_capture_eV": null, "emission_peak_if_radiative_eV": 2.21, "emission_width_at_300_K_eV": null}}, "bader_charges": {"method": "Bader's partition of r²SCAN's density in our DFT code, on VASP's structures and spins, in units of e. They are usually much smaller than formal charges.", "by_the_cell's_charge": {"+5": {"guest": 2.41, "atom_that_it_replaces": -1.64, "nearest_neighbours": [{"element": "O", "count": 4, "mean_charge": -1.65, "in_the_perfect_crystal": -1.64}]}, "+3": {"guest": 1.04, "atom_that_it_replaces": -1.64, "nearest_neighbours": [{"element": "O", "count": 3, "mean_charge": -1.68, "in_the_perfect_crystal": -1.64}]}, "+2": {"guest": 0.19, "atom_that_it_replaces": -1.64, "nearest_neighbours": [{"element": "O", "count": 2, "mean_charge": -1.69, "in_the_perfect_crystal": -1.64}]}, "0": {"guest": -1.23, "atom_that_it_replaces": -1.64, "nearest_neighbours": [{"element": "Al", "count": 1, "mean_charge": 2.47, "in_the_perfect_crystal": 2.57}, {"element": "O", "count": 1, "mean_charge": -1.64, "in_the_perfect_crystal": -1.64}]}, "−1": {"guest": -1.92, "atom_that_it_replaces": -1.64, "nearest_neighbours": [{"element": "Y", "count": 2, "mean_charge": 2.12, "in_the_perfect_crystal": 2.25}, {"element": "Al", "count": 2, "mean_charge": 2.51, "in_the_perfect_crystal": 2.59}]}, "−2": {"guest": -2.33, "atom_that_it_replaces": -1.64, "nearest_neighbours": [{"element": "Y", "count": 2, "mean_charge": 2.01, "in_the_perfect_crystal": 2.25}, {"element": "Al", "count": 2, "mean_charge": 2.5, "in_the_perfect_crystal": 2.59}]}}}, "second_code": {"method": "Our DFT code repeated the stable states in r²SCAN as single points on VASP's structures and spins, with its own PAW files and its own energies of the elements. It then searched each for a lower electronic state, with the spin free and the atoms held. The structures, the band edges, any change in a larger supercell and any hydrogen-like estimate are taken from the first calculation, so those aren't checked.", "levels_above_valence_band": {"(+5/+3)": {"VASP_eV": 2.78, "dft_eV": 2.83, "difference_as_percent_of_the_gap": 0.8}, "(+3/+2)": {"VASP_eV": 3.84, "dft_eV": 3.9, "difference_as_percent_of_the_gap": 0.9}, "(0/−1)": {"VASP_eV": 4.61, "dft_eV": 4.62, "difference_as_percent_of_the_gap": 0.2}, "(−1/−2)": {"VASP_eV": 5.57, "dft_eV": 5.55, "difference_as_percent_of_the_gap": -0.4}}, "formation_energy_from_the_elements_in_mid_gap": {"VASP_eV": 7.56, "dft_eV": 7.33, "difference_as_percent": -2.9}, "search_by_charge": {"+5": "It found no state more than 0.05 eV lower.", "+3": "It found no state more than 0.05 eV lower.", "+2": "It found no state more than 0.05 eV lower.", "0": "It found no state more than 0.05 eV lower.", "−1": "It found no state more than 0.05 eV lower.", "−2": "It found no state more than 0.05 eV lower."}}}, "HSE06": {"method": {"name": "HSE06 supercell at one k-point, with the atoms relaxed from where r²SCAN left them after a search in PBEsol, and corrected for its size, with r²SCAN's changes of energy in a larger supercell of 160 atoms", "program": "Our DFT code, after the semilocal runs in VASP 6.6.1, with our own scripts for the search, the relaxations and the size correction", "known_error": "As it's run here, against 18 measured levels of s and p elements on a site (13 in Si or Ge), this method was 0.08 eV off on average, or 9% of the gap (36% at worst), and mostly too high, where guessing mid-gap is 32% off. That passed our mark. The tests of the method as it's run here weren't blind: the calculation, and our rules for which values count, were refined after results on those cases had been seen, though nothing was fitted to them."}, "values": {"host_band_gap_eV": 6.28, "stable_charges": null, "transition_levels": [{"charges": "+5/+3", "above_valence_band_eV": 2.92, "below_conduction_band_eV": 3.37}, {"charges": "+3/+2", "above_valence_band_eV": 4.02, "below_conduction_band_eV": 2.26}, {"charges": "+2/+1", "above_valence_band_eV": null, "below_conduction_band_eV": null}, {"charges": "+1/0", "above_valence_band_eV": null, "below_conduction_band_eV": null}, {"charges": "0/-1", "above_valence_band_eV": 4.68, "below_conduction_band_eV": 1.6}, {"charges": "-1/-2", "above_valence_band_eV": 5.52, "below_conduction_band_eV": 0.77}, {"charges": "-2/-3", "above_valence_band_eV": 6.24, "below_conduction_band_eV": 0.05}], "capture_of_a_carrier": {"charge_before": 2, "captures": "hole", "zero_phonon_line_eV": 4.02, "relaxation_energy_eV": 1.79, "mean_phonon_energy_meV": null, "huang_rhys_factor": null, "classical_barrier_to_nonradiative_capture_eV": null, "emission_peak_if_radiative_eV": 2.24, "emission_width_at_300_K_eV": null}}}, "DD-RSH-CAM": {"method": {"name": "DD-RSH-CAM supercell at one k-point, with the atoms relaxed from where r²SCAN left them after a search in PBEsol, and corrected for its size, with r²SCAN's changes of energy in a larger supercell of 160 atoms", "program": "Our DFT code, after the semilocal runs in VASP 6.6.1, with our own scripts for the search, the relaxations and the size correction", "known_error": "As it's run here, against 16 measured levels of s and p elements on a site (13 in Si or Ge), this method was 0.10 eV off on average, or 10% of the gap (42% at worst), and mostly too high, where guessing mid-gap is 31% off. That passed our mark. It gave no value for 2 more. The tests of the method as it's run here weren't blind: the calculation, and our rules for which values count, were refined after results on those cases had been seen, though nothing was fitted to them."}, "values": {"host_band_gap_eV": 8.08, "stable_charges": null, "transition_levels": [{"charges": "+5/+3", "above_valence_band_eV": 4.22, "below_conduction_band_eV": 3.86}, {"charges": "+3/+2", "above_valence_band_eV": 5.36, "below_conduction_band_eV": 2.72}, {"charges": "+2/+1", "above_valence_band_eV": null, "below_conduction_band_eV": null}, {"charges": "+1/0", "above_valence_band_eV": null, "below_conduction_band_eV": null}, {"charges": "0/-1", "above_valence_band_eV": 5.79, "below_conduction_band_eV": 2.29}, {"charges": "-1/-2", "above_valence_band_eV": 6.82, "below_conduction_band_eV": 1.26}, {"charges": "-2/-3", "above_valence_band_eV": 7.56, "below_conduction_band_eV": 0.52}], "capture_of_a_carrier": {"charge_before": 2, "captures": "hole", "zero_phonon_line_eV": 5.36, "relaxation_energy_eV": 1.87, "mean_phonon_energy_meV": null, "huang_rhys_factor": null, "classical_barrier_to_nonradiative_capture_eV": null, "emission_peak_if_radiative_eV": 3.49, "emission_width_at_300_K_eV": null}}}}, "agreement": "This defect has no settled list of stable charges in r²SCAN, HSE06 or DD-RSH-CAM, so the functionals aren't compared on those, or on whether it has donor or acceptor levels. Of the levels that can be compared, (+5/+3) differs most: r²SCAN, HSE06 and DD-RSH-CAM put it 44%, 46% and 52% of the way up their gaps, and differ by 8% of the gap. Levels that aren't settled in r²SCAN, HSE06 and DD-RSH-CAM are left out of this comparison, and may differ more. These results aren't independent: the hybrids start from r²SCAN's structures and spins, or from each other's, and try no other charge, and r²SCAN takes HSE06's band edges.", "formation_energy_from_the_elements_in_mid_gap": {"about": "The guest comes from its element at 0 K, and any atom that it replaces returns to its own, so no compound limits their chemical potentials. The Fermi level is in the middle of HSE06's gap, and each method has its own lowest charge there. The elements have r²SCAN's structures and magnetic orders in each method, but for weak moments and moves worth under 0.05 eV, and any change that r²SCAN found in a larger supercell is added in each. Unless it's noted otherwise, the r²SCAN and rev-vdW-DF2 values are VASP's, shifted by our DFT code's difference from it on single points in r²SCAN. The HSE06 value comes from the same code and supercells as its levels, with no dispersion forces. The rev-vdW-DF2 value comes from single points in VASP on r²SCAN's structures and spins, at each charge within 0.5 eV of the lowest in r²SCAN. HSE06's and rev-vdW-DF2's formation energies haven't been checked against measurements. The shift of VASP's values is 0.22 eV downwards.", "r²SCAN": {"program": "VASP, shifted towards our DFT code", "charge": 3, "energy_eV": 7.33}, "HSE06": {"no_value": "It isn't settled in this method."}, "rev-vdW-DF2": {"program": "VASP, shifted towards our DFT code", "charge": 3, "energy_eV": 7.31}, "agreement": {"on_the_sign": "they agree", "spread_eV": 0.02, "spread_as_percent_of_the_mean_size": 0}}, "explaining_quantities": {"about": "These are for the first supercell, and the charges that came out stable, except those whose energy is only an estimate. Each functional relaxes from the last one's structure, and stops once it's predicted to gain under 8 meV more (16 in r²SCAN, after its first step), so distances may be a few hundredths of an Å off its own minimum, or still the last one's. One k-point can split bonds that should be equal, by as much as 6% for a soft centre in a narrow gap, and so a splitting of that size doesn't show a real distortion. A guest's move off its site may be false too. Orbitals are Kohn–Sham ones at the supercell's one k-point, which misses the band edges, and count from that functional's own valence-band top with no correction for the cell's charge, so they aren't transition levels. The nearest atoms needn't all be bonded.", "host_band_edges_on_r²SCAN's_structure_with_the_mean_potentials_aligned": {"r²SCAN": {"valence_band_top_eV": 0.0, "conduction_band_bottom_eV": 5.12}, "HSE06": {"valence_band_top_eV": -0.83, "conduction_band_bottom_eV": 5.42}}, "host_static_permittivity_in_r²SCAN_principal_values": [11.2, 11.2, 11.2], "r²SCAN": {"moments_and_shares": "within VASP's atomic spheres", "nearest_atoms_of_the_replaced_atom_Å": {"Al": [1.77, 1.92]}, "by_charge": {"+5": {"is_settled": false, "nearest_atoms_Å": {"O": [1.45, 1.5, 1.51, 1.51]}, "guest_off_its_site_Å": 2.41, "largest_move_of_a_host_atom_Å": 1.32, "the_cell's_moment_μB": 0, "highest_filled_orbital": {"eV": -0.09, "percent_on_the_guest": 0}, "lowest_empty_orbital": {"eV": 5.3, "percent_on_the_guest": 0}}, "+3": {"is_settled": false, "nearest_atoms_Å": {"O": [1.47, 1.49, 1.55]}, "guest_off_its_site_Å": 1.6, "largest_move_of_a_host_atom_Å": 0.61, "the_cell's_moment_μB": 0, "highest_filled_orbital": {"eV": 1.38, "percent_on_the_guest": 23}, "lowest_empty_orbital": {"eV": 5.27, "percent_on_the_guest": 1}}, "+2": {"is_settled": false, "nearest_atoms_Å": {"O": [1.52, 1.52]}, "guest_off_its_site_Å": 1.27, "largest_move_of_a_host_atom_Å": 0.53, "the_cell's_moment_μB": 1, "moment_on_the_guest_μB": 0.33, "highest_filled_orbital": {"eV": 3.03, "percent_on_the_guest": 42}, "lowest_empty_orbital": {"eV": 4.87, "percent_on_the_guest": 31}}, "0": {"is_settled": false, "nearest_atoms_Å": {"O": [1.65], "Al": [2.01]}, "guest_off_its_site_Å": 0.67, "largest_move_of_a_host_atom_Å": 0.62, "the_cell's_moment_μB": 1, "moment_on_the_guest_μB": 0.31, "highest_filled_orbital": {"eV": 3.22, "percent_on_the_guest": 38}, "lowest_empty_orbital": {"eV": 4.8, "percent_on_the_guest": 29}}, "-1": {"is_settled": false, "no_atom_moved_in_this_functional": true, "nearest_atoms_Å": {"Al": [1.96, 2.05], "Y": [2.42, 2.43]}, "guest_off_its_site_Å": 0.18, "largest_move_of_a_host_atom_Å": 0.24, "the_cell's_moment_μB": 2, "moment_on_the_guest_μB": 0.62, "highest_filled_orbital": {"eV": 3.22, "percent_on_the_guest": 42}, "lowest_empty_orbital": {"eV": 4.8, "percent_on_the_guest": 29}}, "-2": {"is_settled": false, "nearest_atoms_Å": {"Al": [1.93, 2.03], "Y": [2.25, 2.32]}, "guest_off_its_site_Å": 0.16, "largest_move_of_a_host_atom_Å": 0.22, "the_cell's_moment_μB": 1, "moment_on_the_guest_μB": 0.31, "highest_filled_orbital": {"eV": 3.96, "percent_on_the_guest": 33}, "lowest_empty_orbital": {"eV": 5.35, "percent_on_the_guest": 21}}}}, "HSE06": {"moments_and_shares": "Hirshfeld's and Voronoi's, in our DFT code", "nearest_atoms_of_the_replaced_atom_Å": {"Al": [1.77, 1.93]}, "by_charge": {"+5": {"is_settled": false, "nearest_atoms_Å": {"O": [1.45, 1.49, 1.5, 1.5]}, "guest_off_its_site_Å": 2.4, "largest_move_of_a_host_atom_Å": 1.31, "the_cell's_moment_μB": 0, "highest_filled_orbital": {"eV": -0.11, "percent_on_the_guest": 0}, "lowest_empty_orbital": {"eV": 6.47, "percent_on_the_guest": 1}}, "+3": {"is_settled": false, "nearest_atoms_Å": {"O": [1.47, 1.49, 1.55]}, "guest_off_its_site_Å": 1.61, "largest_move_of_a_host_atom_Å": 0.6, "the_cell's_moment_μB": 0, "highest_filled_orbital": {"eV": 1.83, "percent_on_the_guest": 31}, "lowest_empty_orbital": {"eV": 6.45, "percent_on_the_guest": 3}}, "+2": {"is_settled": false, "nearest_atoms_Å": {"O": [1.52, 1.52]}, "guest_off_its_site_Å": 1.27, "largest_move_of_a_host_atom_Å": 0.53, "the_cell's_moment_μB": 1, "moment_on_the_guest_μB": 0.41, "highest_filled_orbital": {"eV": 3.51, "percent_on_the_guest": 47}, "lowest_empty_orbital": {"eV": 5.93, "percent_on_the_guest": 38}}, "+1": {"is_settled": false, "nearest_atoms_Å": {"O": [1.56, 1.66]}, "guest_off_its_site_Å": 1.35, "largest_move_of_a_host_atom_Å": 0.75, "the_cell's_moment_μB": 0, "highest_filled_orbital": {"eV": 3.54, "percent_on_the_guest": 40}, "lowest_empty_orbital": {"eV": 6.48, "percent_on_the_guest": 1}}, "0": {"is_settled": false, "nearest_atoms_Å": {"O": [1.66], "Al": [2.0]}, "guest_off_its_site_Å": 0.67, "largest_move_of_a_host_atom_Å": 0.62, "the_cell's_moment_μB": 1, "moment_on_the_guest_μB": 0.43, "highest_filled_orbital": {"eV": 3.53, "percent_on_the_guest": 44}, "lowest_empty_orbital": {"eV": 5.82, "percent_on_the_guest": 40}}, "-1": {"is_settled": false, "nearest_atoms_Å": {"Al": [1.96, 2.05], "Y": [2.42, 2.43]}, "guest_off_its_site_Å": 0.17, "largest_move_of_a_host_atom_Å": 0.24, "the_cell's_moment_μB": 2, "moment_on_the_guest_μB": 0.88, "highest_filled_orbital": {"eV": 3.58, "percent_on_the_guest": 56}, "lowest_empty_orbital": {"eV": 5.83, "percent_on_the_guest": 43}}, "-2": {"is_settled": false, "nearest_atoms_Å": {"Al": [1.93, 2.02], "Y": [2.27, 2.34]}, "guest_off_its_site_Å": 0.16, "largest_move_of_a_host_atom_Å": 0.22, "the_cell's_moment_μB": 1, "moment_on_the_guest_μB": 0.42, "highest_filled_orbital": {"eV": 4.42, "percent_on_the_guest": 48}, "lowest_empty_orbital": {"eV": 6.41, "percent_on_the_guest": 35}}, "-3": {"is_settled": false, "nearest_atoms_Å": {"Al": [1.91, 1.99], "Y": [2.32]}, "guest_off_its_site_Å": 0.38, "largest_move_of_a_host_atom_Å": 0.46, "the_cell's_moment_μB": 0, "highest_filled_orbital": {"eV": 4.64, "percent_on_the_guest": 46}, "lowest_empty_orbital": {"eV": 6.62, "percent_on_the_guest": 2}}}}, "DD-RSH-CAM": {"moments_and_shares": "Hirshfeld's and Voronoi's, in our DFT code", "nearest_atoms_of_the_replaced_atom_Å": {"Al": [1.76, 1.92]}, "by_charge": {"+5": {"is_settled": false, "nearest_atoms_Å": {"O": [1.44, 1.47, 1.49, 1.49]}, "guest_off_its_site_Å": 2.43, "largest_move_of_a_host_atom_Å": 1.31, "the_cell's_moment_μB": 0, "highest_filled_orbital": {"eV": -0.12, "percent_on_the_guest": 0}, "lowest_empty_orbital": {"eV": 8.22, "percent_on_the_guest": 1}}, "+3": {"is_settled": false, "nearest_atoms_Å": {"O": [1.46, 1.47, 1.52]}, "guest_off_its_site_Å": 1.59, "largest_move_of_a_host_atom_Å": 0.61, "the_cell's_moment_μB": 0, "highest_filled_orbital": {"eV": 2.47, "percent_on_the_guest": 32}, "lowest_empty_orbital": {"eV": 8.27, "percent_on_the_guest": 2}}, "+2": {"is_settled": false, "nearest_atoms_Å": {"O": [1.5, 1.52]}, "guest_off_its_site_Å": 1.28, "largest_move_of_a_host_atom_Å": 0.55, "the_cell's_moment_μB": 1, "moment_on_the_guest_μB": 0.41, "highest_filled_orbital": {"eV": 4.17, "percent_on_the_guest": 48}, "lowest_empty_orbital": {"eV": 7.91, "percent_on_the_guest": 36}}, "+1": {"is_settled": false, "nearest_atoms_Å": {"O": [1.54, 1.66]}, "guest_off_its_site_Å": 1.36, "largest_move_of_a_host_atom_Å": 0.78, "the_cell's_moment_μB": 0, "highest_filled_orbital": {"eV": 4.17, "percent_on_the_guest": 41}, "lowest_empty_orbital": {"eV": 8.29, "percent_on_the_guest": 1}}, "0": {"is_settled": false, "nearest_atoms_Å": {"O": [1.67], "Al": [2.02]}, "guest_off_its_site_Å": 0.68, "largest_move_of_a_host_atom_Å": 0.62, "the_cell's_moment_μB": 1, "moment_on_the_guest_μB": 0.43, "highest_filled_orbital": {"eV": 4.11, "percent_on_the_guest": 45}, "lowest_empty_orbital": {"eV": 7.68, "percent_on_the_guest": 40}}, "-1": {"is_settled": false, "nearest_atoms_Å": {"Al": [1.98, 2.06], "Y": [2.42, 2.44]}, "guest_off_its_site_Å": 0.16, "largest_move_of_a_host_atom_Å": 0.26, "the_cell's_moment_μB": 2, "moment_on_the_guest_μB": 0.9, "highest_filled_orbital": {"eV": 4.1, "percent_on_the_guest": 57}, "lowest_empty_orbital": {"eV": 7.68, "percent_on_the_guest": 42}}, "-2": {"is_settled": false, "nearest_atoms_Å": {"Al": [1.94, 2.03], "Y": [2.26, 2.36]}, "guest_off_its_site_Å": 0.15, "largest_move_of_a_host_atom_Å": 0.23, "the_cell's_moment_μB": 1, "moment_on_the_guest_μB": 0.43, "highest_filled_orbital": {"eV": 5.09, "percent_on_the_guest": 48}, "lowest_empty_orbital": {"eV": 8.28, "percent_on_the_guest": 32}}, "-3": {"is_settled": false, "nearest_atoms_Å": {"Al": [1.92, 2.0], "Y": [2.34]}, "guest_off_its_site_Å": 0.37, "largest_move_of_a_host_atom_Å": 0.44, "the_cell's_moment_μB": 0, "highest_filled_orbital": {"eV": 5.34, "percent_on_the_guest": 47}, "lowest_empty_orbital": {"eV": 8.44, "percent_on_the_guest": 2}}}}}, "structure": {"host": {"relaxed_in": "r²SCAN", "relaxed_by": "our DFT code", "cell": {"a": 12.01}, "sites": [["Y", "24c", 0.125, 0, 0.25], ["Al", "16a", 0, 0, 0], ["Al", "24d", 0.375, 0, 0.25], ["O", "96h", 0.0307, 0.0504, 0.649]], "starting_structure": "a measured one from the Crystallography Open Database"}, "defect_in_r²SCAN": {"supercell_vectors_Å": [[6.005, 6.005, -6.005], [6.005, 6.005, 6.005], [6.005, -6.005, -6.005]], "the_16_nearest_atoms_from_the_guest_by_charge_Å": {"+5, not settled": [["O", 1.4, -0.06, -0.36], ["O", -0.41, -1.44, 0.13], ["O", -1.05, 0.7, -0.82], ["O", -0.11, 0.68, 1.34], ["Al", -0.67, 2.11, 0.37], ["Al", 1.25, -1.91, -0.24], ["Al", -0.91, -1.18, 2.04], ["O", 0.45, 2.76, -0.78], ["Y", -2.37, -1.24, -1.14], ["O", -2.57, -0.74, 1.27], ["O", 0.97, -1.42, 2.51], ["Y", 2.31, 0.45, 2.03], ["Al", 2.2, 2.1, -1.16], ["Y", -0.78, 2.11, -2.65], ["O", 1.96, -2.38, -1.72], ["O", 1.52, 1.53, -2.84]], "+3, not settled": [["O", -0.69, -1.12, -0.66], ["O", 1.12, -0.45, 0.88], ["O", 0.41, 0.78, -1.27], ["Al", 0.14, 0.72, 1.94], ["Al", -1.54, 0.66, -1.45], ["Y", 2.01, -1.0, -1.42], ["Al", -1.33, -2.48, 0.34], ["Al", 1.72, 2.08, -1.11], ["O", -3.08, 0.24, -0.64], ["O", -0.98, -0.02, 3.01], ["O", 2.97, 0.94, -0.64], ["O", 1.36, 1.83, 2.43], ["O", -0.06, -3.03, 1.41], ["O", 1.05, 3.21, 0.04], ["Y", -2.85, 0.52, 1.78], ["O", -1.88, 2.41, -1.56]], "+2, not settled": [["O", 0.25, -0.56, -1.39], ["O", 0.85, 1.27, 0.0], ["Al", 0.21, -1.1, 1.78], ["Al", 1.79, 0.4, -1.31], ["Al", -1.59, -1.12, -1.43], ["Y", -1.61, 2.09, 0.23], ["O", -2.1, 0.7, -1.63], ["O", 1.32, 0.12, 2.47], ["O", 1.28, -2.37, 1.19], ["O", 2.85, -0.79, -0.68], ["Al", 1.59, 1.9, 1.82], ["O", -0.88, -2.81, -0.91], ["O", -0.21, 2.49, 2.07], ["Y", 1.57, -2.63, -1.19], ["O", -1.06, -1.65, 2.86], ["O", -3.2, -1.44, -0.63]], "0, not settled": [["O", 1.15, 1.13, -0.34], ["Al", 0.74, -1.06, 1.53], ["Al", -0.93, -0.92, -1.77], ["Y", -1.09, 2.14, -0.24], ["O", 0.9, -0.68, -2.47], ["Al", 2.06, 0.4, -1.72], ["Y", -2.26, -0.94, 1.24], ["O", -1.64, 0.86, -2.18], ["O", 1.9, 0.16, 2.14], ["O", 1.81, -2.28, 0.8], ["O", -2.16, 1.41, 1.7], ["O", -0.31, -2.78, -1.32], ["O", 0.31, 2.6, 1.67], ["Al", 2.06, 1.92, 1.41], ["O", -0.51, -1.7, 2.6], ["O", -2.67, -1.36, -1.08]], "-1, not settled": [["Al", 1.05, -0.73, 1.48], ["Al", -0.6, -0.63, -1.86], ["Y", -1.96, -0.67, 1.26], ["Y", -0.58, 2.35, -0.28], ["O", 1.93, 1.97, -0.52], ["O", 1.28, -0.31, -2.49], ["O", -1.25, 1.16, -2.27], ["O", -2.36, -1.07, -1.21], ["O", 0.09, -2.49, -1.43], ["O", -0.13, -1.41, 2.61], ["O", -1.77, 1.74, 1.65], ["O", 2.16, -1.93, 0.74], ["O", 2.23, 0.5, 2.0], ["Al", 2.44, 0.81, -1.74], ["O", 0.7, 2.92, 1.62], ["Al", 2.48, 2.3, 1.27]], "-2, not settled": [["Al", 1.13, -0.78, 1.36], ["Al", -0.48, -0.72, -1.83], ["Y", -1.79, -0.68, 1.19], ["Y", -0.49, 2.25, -0.28], ["O", -1.15, 1.08, -2.32], ["O", -2.26, -1.17, -1.26], ["O", 2.05, 1.93, -0.56], ["O", 1.4, -0.37, -2.53], ["O", 0.01, -1.47, 2.58], ["O", -1.73, 1.75, 1.68], ["O", 0.21, -2.61, -1.5], ["O", 2.33, 0.43, 1.95], ["O", 2.28, -2.0, 0.71], ["Al", 2.54, 0.74, -1.77], ["O", 0.8, 2.88, 1.6], ["Al", -0.41, 2.23, 2.71]]}}}, "notes": {"on all the methods": ["Charges from +5 to −3 were calculated, in a supercell of 80 atoms whose images lie 10.4 Å apart. There, at one mean-value k-point, away from Γ, VASP relaxed 180 defect structures with PBEsol, and then, with r²SCAN, the best at each charge that the defect held. A relaxation stops, often at its first step in the second functional, once it is predicted to gain under 4 meV more in the first or 8 meV in the second (16 after its first step), and that gain is counted. One that runs out of steps may have up to 50 meV left. The size correction (after Kumagai and Oba) uses a static permittivity of 11.2. Of the structures in PBEsol, 80 began from random distortions, at charges of +5, +3, +2, +1, 0, −1, −2 and −3. Where PBEsol left other forms near the best there, the lowest few were relaxed in r²SCAN too. Last, 17 in PBEsol began from the best structure of a nearby charge. That stage, with its finds carried to nearby charges, lowered the first supercell's own state by 0.57 eV at −1.", "Only the nearest neighbours are listed, so longer bonds may be left out.", "Every value leaves out spin–orbit coupling, which in r²SCAN hardly changes the host's gap.", "The host was relaxed with its symmetry kept. On a coarser k-mesh that both codes took, VASP's gap with the supercell's PAW files differs from our DFT code's in HSE06 by +0.012 eV (+0.2%).", "DD-RSH-CAM's share of exact exchange comes from the electronic permittivity in r²SCAN, and wasn't made self-consistent. Fitted to the screening in the random-phase approximation on r²SCAN's bands, its inverse range is 1.45 Å⁻¹.", "The search can still miss a lower structure. In 91 settled defects of a random sample, twelve further random starting structures at each charge that they held lowered the least energy at some Fermi level by over 0.1 eV in 11, in r²SCAN's first supercell. The median of those falls was 0.4 eV (17% of the gap), and the largest 1.9 eV. Counting unstable charges too, 27 of 424 states fell by over 0.1 eV. This record's values include no such further random structures.", "To scale any error here, 0.1 eV is 1.6% of this crystal's gap in HSE06. The tests and other runs of ours that the methods' notes cite mostly used earlier builds of the programs."], "on r²SCAN": ["Aligned by the mean electrostatic potential, HSE06's valence-band top lies 0.83 eV below r²SCAN's, and its conduction-band bottom 0.31 eV above r²SCAN's, whose gap is 5.12 eV with the supercell's settings. Unless it is said below, a deep level stays put while those edges move, so its depth changes by that edge's shift.", "With r²SCAN, VASP also relaxed the states that are stable or nearly so in a larger supercell, of 160 atoms whose images lie 12.0 Å apart, and corrected them likewise. That changed their energies by +0.17 eV at +5, +0.12 eV at +4, +0.03 eV at +3, −0.03 eV at +2, −0.08 eV at +1, −0.04 eV at 0, −0.05 eV at −1, −0.11 eV at −2 and −0.21 eV at −3. The results include those changes, while the structures and the relaxation that follows a capture are the first cell's. Any other charge takes the change of the nearest one that was repeated. Counting from the valence-band top, the first cell alone gave (+5/+3) at 2.86 eV; (+3/+2) at 3.90 eV; (+2/0) at 4.39 eV; (0/−1) at 4.62 eV; (−1/−2) at 5.64 eV. Not all of that is settled.", "The level (+5/+3) takes more than one electron at once (negative U), and there the charge +4 lies 0.89 eV higher.", "At a charge of −2, with one unpaired electron and 74% of the atoms' spin on one B and one Y, it has 2 Al at 1.93 to 2.03 Å and 2 Y at 2.25 to 2.32 Å, where O had 2 Al at 1.77 to 1.92 Å and 2 Y at 2.31 to 2.44 Å. At a charge of −1, with two unpaired electrons and 46% of the atoms' spin on one B, it has 2 Al at 1.96 to 2.05 Å and 2 Y at 2.43 Å, where O had 2 Al at 1.77 to 1.92 Å and 2 Y at 2.31 to 2.44 Å. At a charge of 0, with one unpaired electron and 71% of the atoms' spin on one B and one Y, it has 1 O at 1.65 Å, 1 Al at 2.01 Å and 1 Y at 2.41 Å, where O had 2 Al at 1.77 to 1.92 Å and 2 Y at 2.31 to 2.44 Å (of which 1 Y is now 2.74 Å away and 1 Al is now 2.20 Å away), and lies 0.7 Å off the site. At a charge of +2, with one unpaired electron and 50% of the atoms' spin on one B, it has 2 O at 1.52 Å, where O had 2 Al at 1.77 to 1.92 Å and 2 Y at 2.31 to 2.44 Å (of which 2 Y are now 2.65 to 3.60 Å away and 2 Al are now 2.10 to 2.41 Å away), and lies 1.3 Å off the site. At a charge of +3, it has 3 O at 1.47 to 1.55 Å, where O had 2 Al at 1.77 to 1.92 Å and 2 Y at 2.31 to 2.44 Å (of which 2 Y are now 3.40 to 4.01 Å away and 2 Al are now 2.07 to 2.21 Å away), and lies 1.6 Å off the site.", "At a charge of +1 it or the atoms near it can rearrange, but the best such structure that was found misses being stable by 0.12 eV where it comes nearest: it has 2 O at 1.55 to 1.66 Å and 1 Al at 1.96 Å, where O had 2 Al at 1.77 to 1.92 Å and 2 Y at 2.31 to 2.44 Å (of which 2 Y are now 2.53 to 3.72 Å away and 1 Al is now 2.28 Å away), and lies 1.3 Å off the site, and one Al atom has moved 0.7 Å off its site.", "At a charge of +2 the defect can capture a hole from the valence-band top, which frees 3.84 eV. The atoms then rearrange, by 8.2 amu^½ Å in mass-weighted distance, and give 1.63 eV to phonons, so the emission peaks at 2.21 eV. Of that relaxation, 0.56 eV is the correction for the cell's size, mostly for the ions' polarisation beyond it. The motion and its forces are only those within the cell. An atom moves by 1.5 Å or more, even to the nearest copy of the final structure. Any error in HSE06's gap passes into these energies. So this capture's relaxation probably includes a step from one well to another, which one pair of parabolas doesn't describe, and no phonon energy, Huang–Rhys factor, barrier or width is given. The hole is taken from its band's edge, though by this method it first traps itself in this crystal, by 0.66 eV, which would lower the zero-phonon line by as much. In our tests of an earlier version of this method in GaN, emission peaks were 0.15 to 0.9 eV too low, or 4 to 26% of its gap.", "At a charge of +5 the correction for the cell's size is 3.8 eV. It takes the charge as a point, and hasn't been tested here at so high a charge, so what rests on that state is less sure than usual.", "The closed shell at a charge of +1 came out unstable beside a stable open one, from whose structure it may not have been started. So a lower form or spin of it may have been missed, and its energy and levels aren't settled.", "These numbers aren't settled, and are only for information. The charges that came out stable are +5, +3, +2, 0, −1 and −2. With the Fermi level at the valence-band top, the formation energy came out at 1.17 eV at a charge of +1. Counted from the valence-band top, the runs put the level (+2/0) at 4.39 eV.", "O₂ is taken as no richer than at 1000 K and 1 bar, and all else is at 0 K. With the Fermi level less than 2.55 eV above the valence-band top its energy is below zero, so it would form until it had pushed the Fermi level back.", "The size correction reaches 3.8 eV in the first supercell, so the energy at a charge of +5, +4, +3 and −3 is less sure. Its structure at a charge of +5 isn't described here, and may differ by bonds that are broken or made. HSE06 often makes so wide a gap too narrow, by a few tenths of an eV or, in the widest, by over 2 eV, so levels may lie further from one edge or both than is given, and one just inside the true gap may be missed. The edges' error also passes into the formation energies of charged states, and of those with a shallow or localised carrier.", "The chemical potentials rest on energies at 0 K in r²SCAN, by our DFT code, of the elements, the host and any competing phases, each relaxed within its symmetry and searched for lower magnetic states in small cells. Those phases were picked from lists of known and predicted crystals by earlier calculations and learned potentials' estimates, so one may have been missed. Unmeasured cells that seem to be only the host with a little of the guest weren't counted."], "on HSE06": ["Our DFT code then relaxed the perfect cell and ten of the defect's structures in HSE06, on the same lattice. The perfect cell's atoms moved by up to 0.01 Å, which gained 0.02 eV, and the defect's structures were given the same moves beforehand. The valence-band top and the gap of 6.28 eV are HSE06's by our DFT code for the crystal's own cell, whose atoms were relaxed likewise, but on a k-mesh and with its symmetry kept. That widened the gap by 0.03 eV.", "The study in r²SCAN has these doubts. The closed shell at a charge of +1 came out unstable beside a stable open one, from whose structure it may not have been started. So a lower form or spin of it may have been missed, and its energy and levels aren't settled. The hybrid started only from its structures, so a level beside a charge of +1 isn't settled here either.", "At each structure's end our DFT code searched for a lower electronic state, with the net spin free. The atoms were held in that search, so it can miss a state that is lower only once they have moved. For the states that count it found none more than 0.03 eV lower.", "With r²SCAN, VASP also relaxed the states that are stable or nearly so in a larger supercell, of 160 atoms whose images lie 12.0 Å apart, and corrected them likewise. That changed their energies by +0.17 eV at +5, +0.12 eV at +4, +0.03 eV at +3, −0.03 eV at +2, −0.08 eV at +1, −0.04 eV at 0, −0.05 eV at −1, −0.11 eV at −2 and −0.21 eV at −3. HSE06 wasn't run in that cell, and its energies at those charges are given the same changes. Any other charge takes the change of the nearest one that was repeated.", "As the Fermi level rises through the gap, the defect's charge seems to go from +5 to +3, then +2, then +1, then 0, then −1, then −2, then −3. (+5/+3) lies 2.92 eV above the valence-band top and 3.37 eV below the conduction-band bottom. It takes more than one electron at once (negative U), and there the charge +4 lies 0.81 eV higher. (+3/+2) lies 4.02 eV above the valence-band top and 2.26 eV below the conduction-band bottom. (+2/+1) isn't settled, and came out 4.42 eV above the valence-band top and 1.86 eV below the conduction-band bottom. (+1/0) isn't settled, and came out 4.43 eV above the valence-band top and 1.85 eV below the conduction-band bottom. (0/−1) lies 4.68 eV above the valence-band top and 1.60 eV below the conduction-band bottom. (−1/−2) lies 5.52 eV above the valence-band top and 0.77 eV below the conduction-band bottom. (−2/−3) lies 6.24 eV above the valence-band top and 0.05 eV below the conduction-band bottom.", "Counting from the valence-band top, the study from r²SCAN's energies, in HSE06's gap of 6.25 eV on r²SCAN's structure, has (+5/+3) at 2.78 eV; (+3/+2) at 3.84 eV; (+2/0) at 4.39 eV; (0/−1) at 4.61 eV; (−1/−2) at 5.57 eV. Not all of that study's levels are settled.", "At a charge of −3, it has 2 Al at 1.91 to 1.99 Å and 2 Y at 2.32 to 2.41 Å, where O had 2 Al at 1.77 to 1.93 Å and 2 Y at 2.30 to 2.44 Å, and lies 0.4 Å off the site. At a charge of −2, with one unpaired electron and 60% of the atoms' spin on one B and one Y, it has 2 Al at 1.93 to 2.02 Å and 2 Y at 2.27 to 2.34 Å, where O had 2 Al at 1.77 to 1.93 Å and 2 Y at 2.30 to 2.44 Å. At a charge of −1, with two unpaired electrons and 44% of the atoms' spin on one B, it has 2 Al at 1.96 to 2.05 Å and 2 Y at 2.42 Å, where O had 2 Al at 1.77 to 1.93 Å and 2 Y at 2.30 to 2.44 Å. At a charge of 0, with one unpaired electron and 43% of the atoms' spin on one B, it has 1 O at 1.66 Å, 1 Al at 2.00 Å and 1 Y at 2.43 Å, where O had 2 Al at 1.77 to 1.93 Å and 2 Y at 2.30 to 2.44 Å (of which 1 Y is now 2.74 Å away and 1 Al is now 2.19 Å away), and lies 0.7 Å off the site. At a charge of +1, it has 2 O at 1.56 to 1.66 Å and 1 Al at 1.96 Å, where O had 2 Al at 1.77 to 1.93 Å and 2 Y at 2.30 to 2.44 Å (of which 2 Y are now 2.55 to 3.73 Å away and 1 Al is now 2.29 Å away), and lies 1.4 Å off the site, and one Al atom has moved 0.8 Å off its site.", "The defect's own relaxation in HSE06 gained 0.03 eV at +5, 0.04 eV at +4, 0.02 eV at +3, 0.01 eV at +2, 0.01 eV at +1, 0.01 eV at 0, 0.00 eV at −1, 0.01 eV at −2 and 0.02 eV at −3.", "At a charge of +2 the defect can capture a hole from the valence-band top, which frees 4.02 eV. The atoms then rearrange, by 8.1 amu^½ Å in mass-weighted distance, and give 1.79 eV to phonons, so the emission peaks at 2.24 eV. Of that relaxation, 0.54 eV is the correction for the cell's size, mostly for the ions' polarisation beyond it. The motion and its forces are only those within the cell. An atom moves by 1.5 Å or more, even to the nearest copy of the final structure. Any error in HSE06's gap passes into these energies. So this capture's relaxation probably includes a step from one well to another, which one pair of parabolas doesn't describe, and no phonon energy, Huang–Rhys factor, barrier or width is given. This hybrid's light, as it's calculated here, wasn't checked against measurement.", "That near the conduction-band bottom, and at so high a charge, (−2/−3) may not lie in the gap at all, given the error of the correction for the cell's size. At a charge of +5 the correction for the cell's size is 3.8 eV. It takes the charge as a point, and hasn't been tested here at so high a charge, so what rests on that state is less sure than usual.", "In the study in r²SCAN, the last electron at a charge of −3 is bound hardly more deeply, if at all, than one that traps itself in the perfect crystal, which gains perhaps 0.25 eV with its self-interaction avoided. So it may belong or pass to the host, and that charge may not be stable. HSE06 often makes so wide a gap too narrow, by a few tenths of an eV or, in the widest, by over 2 eV, so levels may lie further from one edge or both than is given, and one just inside the true gap may be missed."], "on DD-RSH-CAM": ["Our DFT code then relaxed the perfect cell and ten of the defect's structures in DD-RSH-CAM, on the same lattice. The perfect cell's atoms moved by up to 0.02 Å, which gained 0.08 eV, and the defect's structures were given the same moves beforehand. The valence-band top and the gap of 8.08 eV are DD-RSH-CAM's by our DFT code for the crystal's own cell, whose atoms were relaxed likewise, but on a k-mesh and with its symmetry kept. That widened the gap by 0.01 eV. DD-RSH-CAM's share of exact exchange falls from 100% at short range to 29% at long range, which is the inverse of the crystal's electronic permittivity, and is half way between at 0.3 Å.", "The study in r²SCAN has these doubts. The closed shell at a charge of +1 came out unstable beside a stable open one, from whose structure it may not have been started. So a lower form or spin of it may have been missed, and its energy and levels aren't settled. The hybrid started only from its structures, so a level beside a charge of +1 isn't settled here either.", "At each structure's end our DFT code searched for a lower electronic state, with the net spin free. The atoms were held in that search, so it can miss a state that is lower only once they have moved. For the states that count it found none more than 0.03 eV lower.", "With r²SCAN, VASP also relaxed the states that are stable or nearly so in a larger supercell, of 160 atoms whose images lie 12.0 Å apart, and corrected them likewise. That changed their energies by +0.17 eV at +5, +0.12 eV at +4, +0.03 eV at +3, −0.03 eV at +2, −0.08 eV at +1, −0.04 eV at 0, −0.05 eV at −1, −0.11 eV at −2 and −0.21 eV at −3. DD-RSH-CAM wasn't run in that cell, and its energies at those charges are given the same changes. Any other charge takes the change of the nearest one that was repeated.", "As the Fermi level rises through the gap, the defect's charge seems to go from +5 to +3, then +2, then +1, then 0, then −1, then −2, then −3. (+5/+3) lies 4.22 eV above the valence-band top and 3.86 eV below the conduction-band bottom. It takes more than one electron at once (negative U), and there the charge +4 lies 0.69 eV higher. (+3/+2) lies 5.36 eV above the valence-band top and 2.72 eV below the conduction-band bottom. (+2/+1) isn't settled, and came out 5.72 eV above the valence-band top and 2.36 eV below the conduction-band bottom. (+1/0) isn't settled, and came out 5.77 eV above the valence-band top and 2.31 eV below the conduction-band bottom. (0/−1) lies 5.79 eV above the valence-band top and 2.29 eV below the conduction-band bottom. (−1/−2) lies 6.82 eV above the valence-band top and 1.26 eV below the conduction-band bottom. (−2/−3) lies 7.56 eV above the valence-band top and 0.52 eV below the conduction-band bottom.", "Counting from the valence-band top, the study from r²SCAN's energies, in HSE06's gap of 6.3 eV, has (+5/+3) at 2.78 eV; (+3/+2) at 3.84 eV; (+2/0) at 4.39 eV; (0/−1) at 4.61 eV; (−1/−2) at 5.57 eV. That puts (+5/+3) 3.47 eV, (+3/+2) 2.41 eV, (+2/0) 1.87 eV, (0/−1) 1.65 eV and (−1/−2) 0.68 eV below HSE06's conduction-band bottom. Not all of that study's levels are settled.", "At a charge of −3, it has 2 Al at 1.92 to 2.00 Å and 2 Y at 2.34 to 2.41 Å, where O had 2 Al at 1.76 to 1.92 Å and 2 Y at 2.30 to 2.46 Å, and lies 0.4 Å off the site. At a charge of −2, with one unpaired electron and 61% of the atoms' spin on one B and one Y, it has 2 Al at 1.94 to 2.03 Å and 2 Y at 2.26 to 2.36 Å, where O had 2 Al at 1.76 to 1.92 Å and 2 Y at 2.30 to 2.46 Å. At a charge of −1, with two unpaired electrons and 45% of the atoms' spin on one B, it has 2 Al at 1.98 to 2.06 Å and 2 Y at 2.42 to 2.44 Å, where O had 2 Al at 1.76 to 1.92 Å and 2 Y at 2.30 to 2.46 Å. At a charge of 0, with one unpaired electron and 43% of the atoms' spin on one B, it has 1 O at 1.67 Å, 1 Al at 2.02 Å and 1 Y at 2.44 Å, where O had 2 Al at 1.76 to 1.92 Å and 2 Y at 2.30 to 2.46 Å (of which 1 Y is now 2.75 Å away and 1 Al is now 2.22 Å away), and lies 0.7 Å off the site. At a charge of +1, it has 2 O at 1.54 to 1.66 Å and 1 Al at 1.97 Å, where O had 2 Al at 1.76 to 1.92 Å and 2 Y at 2.30 to 2.46 Å (of which 2 Y are now 2.56 to 3.75 Å away and 1 Al is now 2.34 Å away), and lies 1.4 Å off the site, and one Al atom has moved 0.8 Å off its site.", "The defect's own relaxation in DD-RSH-CAM gained 0.17 eV at +5, 0.18 eV at +4, 0.07 eV at +3, 0.06 eV at +2, 0.06 eV at +1, 0.03 eV at 0, 0.03 eV at −1, 0.03 eV at −2 and 0.04 eV at −3.", "At a charge of +2 the defect can capture a hole from the valence-band top, which frees 5.36 eV. The atoms then rearrange, by 8.2 amu^½ Å in mass-weighted distance, and give 1.87 eV to phonons, so the emission peaks at 3.49 eV. Of that relaxation, 0.55 eV is the correction for the cell's size, mostly for the ions' polarisation beyond it. The motion and its forces are only those within the cell. An atom moves by 1.5 Å or more, even to the nearest copy of the final structure. Any error in DD-RSH-CAM's gap passes into these energies. So this capture's relaxation probably includes a step from one well to another, which one pair of parabolas doesn't describe, and no phonon energy, Huang–Rhys factor, barrier or width is given. This hybrid's light, as it's calculated here, wasn't checked against measurement.", "At a charge of +5 the correction for the cell's size is 3.9 eV. It takes the charge as a point, and hasn't been tested here at so high a charge, so what rests on that state is less sure than usual.", "In the study in r²SCAN, the last electron at a charge of −3 is bound hardly more deeply, if at all, than one that traps itself in the perfect crystal, which gains perhaps 0.25 eV with its self-interaction avoided. So it may belong or pass to the host, and that charge may not be stable. In our tests on oxides of Zn, Cd or main-group metals, DD-RSH-CAM's gap was usually wider than the measured one, in nine of them by 0.7 eV on average. So this gap may be too wide, and levels may lie nearer one edge or both than is given."]}, "run_times": ["HSE06 single point, with a search for lower states, in our DFT code (80 atoms): 19 s on one H200.", "HSE06 relaxation, with a search for lower states, in our DFT code (80 atoms): 14 s on one H100.", "HSE06 band edges of the host in our DFT code (80 atoms): 66 s on 16 vCPUs (AMD EPYC).", "HSE06 relaxation of the host's own cell in our DFT code (80 atoms): 94 s on 8 vCPUs (AMD EPYC).", "HSE06 band edges of the host in our DFT code (80 atoms): 434 s on 8 vCPUs (Intel Xeon).", "HSE06 relaxation, with a search for lower states, in our DFT code, 10 runs (80 atoms): 374 to 1,879 s each on 8 vCPUs (AMD EPYC, Intel Xeon).", "DD-RSH-CAM single point, with a search for lower states, in our DFT code (80 atoms): 29 s on one H200.", "DD-RSH-CAM relaxation, with a search for lower states, in our DFT code (80 atoms): 17 s on one H200.", "DD-RSH-CAM band edges of the host in our DFT code (80 atoms): 80 s on 16 vCPUs (AMD EPYC).", "DD-RSH-CAM relaxation of the host's own cell in our DFT code (80 atoms): 570 s on 8 vCPUs (Intel Xeon).", "DD-RSH-CAM band edges of the host in our DFT code (80 atoms): 540 s on 8 vCPUs (Intel Xeon).", "DD-RSH-CAM relaxation, with a search for lower states, in our DFT code, 10 runs (80 atoms): 632 to 2,389 s each on 8 vCPUs (AMD EPYC, Intel Xeon).", "HSE06 single point, with a search for lower states, in our DFT code (80 atoms): 264 s on 8 vCPUs (Intel Xeon).", "DD-RSH-CAM single point, with a search for lower states, in our DFT code (80 atoms): 143 s on 8 vCPUs (AMD EPYC).", "HSE06 single point of a reference in our DFT code, 2 runs (2 to 12 atoms): 10 to 20 s each on 8 vCPUs (AMD EPYC).", "r²SCAN single point, with a search for lower states, in our DFT code, 7 runs (80 atoms): 51 to 201 s each on 8 vCPUs (AMD EPYC, Intel Xeon).", "r²SCAN single point of a reference in our DFT code, 2 runs (2 to 12 atoms): 4 to 9 s each on 8 vCPUs (AMD EPYC)."]}